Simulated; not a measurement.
{"formula": "Bi2Mg4O9", "space_group": "P-3c1", "property": "self-trapping of a carrier as a small polaron", "of": {"carrier": "electron"}, "method": {"name": "r²SCAN supercell at one k-point, searched from several distortions in PBEsol, with the carrier's self-interaction avoided by taking its energy from an orbital of the distorted, neutral cell and its forces from a run with a twentieth of it, and corrected for the cell's size", "program": "VASP 6.6.1, with our DFT code for the permittivities, and pydefect 0.10.1 for the correction", "known_error": "In 34 cases in oxides and halides, of which only three were free holes, it agreed with measurement on whether a carrier traps itself."}, "notes": ["A starting distortion around a single atom was calculated for Bi, and for no other element.", "The values leave out spin–orbit coupling.", "The remaining notes are on the crystal's structure and ground state.", "The gap in r²SCAN is typically 20 to 30% too narrow, by our tests."], "values": {"trapping_energy_eV": 0.0}, "structure": {"cell": {"a": 5.287, "c": 14.23}, "sites": [["Bi", "4c", 0, 0, 0.1406], ["Mg", "4d", "1/3", "2/3", 0.0166], ["Mg", "4d", "1/3", "2/3", 0.3124], ["O", "6f", 0.2966, 0, 0.25], ["O", "12g", 0.0298, 0.3704, 0.9163]], "relaxed_in": "r²SCAN", "starting_structure": "a calculated one from the Alexandria database"}, "ground_state": {"method": "r²SCAN", "program": "our DFT code", "energy_above_hull_meV_per_atom": 0, "magnetic_order": "none"}, "notes_on_the_results": {"notes": ["The supercell has 120 atoms, and its images lie 10.6 Å apart. In that cell, at one mean-value k-point, away from Γ, VASP relaxed two starting distortions with PBEsol, and then with r²SCAN the lowest that stayed localised. In r²SCAN, at that k-point, the undistorted cell's lowest empty orbital is 73% on O and 24% on Bi, counting only what lies within spheres about the atoms, which would miss much of it if it is s-like. The electron's level is the energy of the lowest empty orbital of the distorted, neutral cell.", "A localised electron is only metastable, and costs 0.11 eV more than a free one at the conduction-band bottom. So the trapping energy is given as 0. Its level lies 0.71 eV below that edge, and the distortion costs 0.82 eV.", "22% of its orbital is on one Bi, with 54% in all on four O nearby. The Bi's 6 bonds to O, of 2.07 to 2.21 Å, lengthen by between 0.08 and 0.12 Å.", "These energies already include pydefect's correction for the cell's small size, mostly for the ions' polarisation beyond it. It lowers the electron's energy by 0.20 eV and deepens its level by 0.42 eV, but those parts depend on the supercell, and only the totals belong to the crystal. The correction uses a high-frequency permittivity of 4.2 to 4.4 by axis, and a static permittivity of 9.8 to 13.7 by axis."]}, "run_times": {"this_property": ["Our DFT code, r²SCAN DFPT Γ-point phonons, permittivity and Born charges with their ground state (30 atoms, 50 k-points, further k-points of its own for the field's response): 2.0 min on 16 vCPUs (AMD EPYC).", "pydefect, finite-size charge corrections, 3 runs: 2 to 8 s each on 4 vCPUs (AMD EPYC), summing to 17 s."]}}